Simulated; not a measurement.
{"formula": "Zr2NbRu5B2", "space_group": "P4/mbm", "property": "optical response and colour of a metal", "method": {"name": "r²SCAN", "program": "dft", "known_error": "In our tests on 21 metals, its reflectance near 633 nm missed the measured one by 4 percentage points in the median, but by 19 to 28 in copper, TiN and AuAl₂, and in an earlier test by 38 in VN."}, "notes": ["The spectrum is that of independent particles, without local fields or spin–orbit coupling. The free electrons' damping isn't calculated, but taken as 0.1 eV. The transitions between bands are smeared by 0.1 eV, and their lifetimes, which would smooth peaks and dips, are left out.", "A reflectance is a flat surface's at normal incidence, and the colour is that of its mirror reflection in daylight. They and ε are means over polarisations. The film is free-standing and has that mean ε, and the sunlight is AM1.5G. The sphere is far smaller than the wavelength, and a value for a range is a mean over photon energy.", "The lowest plasmon is taken as the first energy at which ε₁ rises through zero with an ε₂ under 2, or under 5 if that zero is sharp. The strongest peak of energy loss can lie far higher. Over 8 eV ε₁ often grazes zero, so the plasmon can be many eV wide, and another zero could have counted. Its energy hasn't been tested against measurement."], "values": {"unscreened_plasma_energy_of_free_electrons_eV": 2.87, "least_unscreened_plasma_energy_over_polarisations_eV": 2.82, "polarisation_of_plasmon_and_onset": "none, as they are those of the mean ε", "lowest_plasmon_eV": 23.4, "interband_onset_eV": null, "reflectance_percent": {"450 nm": 56, "550 nm": 56, "633 nm": 56, "650 nm": 56}, "permittivity_at_633_nm": {"ε1": 21, "ε2": 30}, "interband_ε2": {"0.5 eV": 20, "0.75 eV": 11, "1 eV": 15, "1.25 eV": 17, "1.5 eV": 22, "2 eV": 30, "3 eV": 28, "5 eV": 15}, "colour_CIELAB": {"L*": 80, "a*": 0, "b*": 0, "C*": 1}, "sunlight_absorbed_by_an_opaque_piece_percent": 46, "daylight_through_a_10_nm_film_percent": 13, "width_of_hyperbolic_range_eV": 0.0, "absorption_of_a_small_sphere_in_water_um2_per_um3": {"400 to 700 nm": 6.8, "700 to 1350 nm": 2.2}, "mean_interband_ε2_from_800_to_2500_nm": 16}, "structure": {"cell": {"a": 9.442, "c": 3.097}, "sites": [["Zr", "4g", 0.1753, 0.6753, 0], ["Nb", "2a", 0, 0, 0], ["Ru", "2c", 0, 0.5, 0.5], ["Ru", "8j", 0.0709, 0.2179, 0.5], ["B", "4g", 0.3786, 0.8786, 0]], "relaxed_in": "r²SCAN", "starting_structure": "a calculated one from the Alexandria database"}, "ground_state": {"method": "r²SCAN", "program": "dft", "energy_above_hull_meV_per_atom": 0, "magnetic_order": "none"}, "notes_on_the_results": {"notes": ["The free electrons' plasma energy is 2.87 eV (2.8 across c and 3.0 along c). The mean ε₁ first rises through zero at 0.62 eV, but with an ε₂ of 16 that is too damped to count as a plasmon. The lowest zero that is sharp, or has little loss, is the plasmon at 23.40 eV.", "Up to 8 eV, the mean ε₂ of the transitions between bands has a local peak of 32 at 2.4 eV. It is already over 1 at 0.3 eV, the lowest energy that is looked at, so no onset is given. A clear window, in which it stays under 1 just above the plasmon, is looked for only where the plasmon lies under 5 eV.", "The absorption of a small sphere of it in water has no strong, clear peak between 0.5 and 5 eV, but rises to 35 μm² per μm³ by 5 eV. The sphere's plasmon needs ε₁ near −3.5 and a small ε₂.", "From 3.60 eV to 3.83 eV, ε₁ is negative for one polarisation and positive for another, and that is the widest of several such stretches. But to count as hyperbolic it has to be larger in size than ε₂ in both, and no such range is 0.05 eV wide. Within that stretch it comes nearest at 3.68 eV, where ε is 0.29 + 21i across c and −1.7 + 23i along c."]}, "run_times": {"this_property": ["r²SCAN single point with independent-particle optics (20 atoms, 224 k-points, 112-point k-mesh for the optics, 290 bands, k·p interpolation between the k-points): 7.1 min on 4 vCPUs (Intel Xeon)."]}}